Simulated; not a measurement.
{"formula": "ZrS2Cl2", "space_group": "C2/m", "property": "band gap", "method": {"name": "HSE06, without phonons or spin–orbit coupling, but for the values that name the coupling", "program": "dft", "known_error": "In our tests on 150 semiconductors to which it gave 1 to 4 eV, HSE06 missed the measured gap by 0.3 eV on average, and was up to about 1 eV too narrow in ionic ones."}, "notes": ["HSE06's band edges were sought on its k-mesh, at points where the ground state's bands lie at or near their edges, and where its own levels pointed to a narrower gap. So a place that symmetry doesn't fix is usually taken from those bands, and is only rough.", "Coordinates of k are in the reciprocal axes of the conventional cell."], "values": {"band_gap_eV": 2.33, "gap_type": "direct", "valence_top_at": "near k = (0.56, 0, −0.6)", "conduction_bottom_at": "near k = (0.56, 0, −0.6)", "least_direct_gap_eV": 2.33, "band_gap_with_spin_orbit_eV": 2.33}, "structure": {"cell": {"a": 6.387, "b": 11.893, "c": 6.611, "beta": 111.53}, "sites": [["Zr", "4g", 0, 0.1439, 0], ["S", "4i", 0.1453, 0, 0.3236], ["S", "4i", 0.3296, 0, 0.125], ["Cl", "8j", 0.2734, 0.2883, 0.242]], "relaxed_in": "r²SCAN+rVV10", "starting_structure": "a calculated one from the Alexandria database"}, "ground_state": {"method": "r²SCAN+rVV10", "program": "dft", "energy_above_hull_meV_per_atom": 0, "band_gap_eV": 1.65, "magnetic_order": "none"}, "notes_on_the_results": {"notes": ["The valence bands are as high at a point near k = (0.41, 0, −0.44), to within 0.01 eV.", "Spin–orbit coupling doesn't change the gap in r²SCAN on this structure, and so is taken not to change HSE06's."]}, "run_times": {"this_property": ["HSE06 single point with band energies (10 atoms, 40 k-points, bands at 5 k-points): 16 s on 16 vCPUs (Intel Xeon).", "r²SCAN single point, 2 runs (10 atoms): 6 s (40 k-points) and 15 s (192 k-points) on 4 vCPUs (Intel Xeon).", "r²SCAN single point with band energies (10 atoms, 40 k-points, bands at 99 k-points): 6 s on 16 vCPUs (AMD EPYC).", "r²SCAN single point with band energies (10 atoms, 40 k-points, bands at 41 k-points): 10 s on 4 vCPUs (Intel Xeon).", "r²SCAN+SOC single point with band energies (10 atoms, 40 k-points, with a search for the band edges over many further k-points): 17 s on 16 vCPUs (Intel Xeon).", "Together these used 12 vCPU-minutes.", "Of these, the runs added for a study of the band edges with spin–orbit coupling (methods run: r²SCAN, r²SCAN+SOC) used 8.2 vCPU-minutes.", "A calculation may also rest on runs that weren't added for it."]}}